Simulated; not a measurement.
{"step": "N–H → bare N + H on a nearby anion", "site": "a dangling bond on N, backed by two Si and one Ga", "place": "1.5 Å into the amorphous Si₃N₄ from interface 1, the metal face, (0001), of Al₀.₂₅Ga₀.₇₅N under Si₃N₄", "stack": "Si₃N₄ on the polar faces of Al₀.₂₅Ga₀.₇₅N", "series": ["the step X–H → bare X + H on a nearby anion (X is the site's own atom), at the dangling bonds in a stack of Si₃N₄ on the polar faces of Al₀.₂₅Ga₀.₇₅N", "X–H → bare X + H on a nearby anion (X is the site's own atom), at the dangling bond that H156 leaves in a stack of Si₃N₄ on the polar faces of Al₀.₂₅Ga₀.₇₅N, and in stacks of the same bonding, by the channel's share of Al"], "model": "The clean cell has 292 atoms and is 11.5 × 11.5 Å in the plane. It repeats 12 Å of Al₀.₂₅Ga₀.₇₅N and 11 Å of amorphous Si₃N₄, with no vacuum. In the plane the Al₀.₂₅Ga₀.₇₅N has r²SCAN's lattice constant of GaN (a = 3.184 Å). About a quarter of each plane's cations are Al, at random, but its band edges are an ordered alloy's. The film is one small network of about 3.0 g/cm³, which stands in for the glass. 10% of its atoms are H, which its band edges and permittivity leave out. Interface 1 has ten Ga–N and three Al–N bonds to the film. Interface 2 has seven N–Si bonds to the film, with three threefold N atoms left unbonded to it. Both faces' bonding was chosen by counting electrons, to fill every bond and to offset the crystal's polarisation. In r²SCAN the highest filled level, which lies mostly on N in the film, is 0.5 eV over the channel's valence edge. The cell has one twofold N atom, five fourfold N atoms and one fivefold Si atom. The cell has the bonds of a model of Si₃N₄ on the polar faces of GaN. That is one of 48 networks that were annealed by switching bonds under a model of springs, with 21 H atoms on chosen sorts of site. The learned potential PET-MAD relaxed the lowest, and r²SCAN chose among eight for a low energy, a clean gap, a small field in the channel and a usual density. The cell was aged until 47 anneals and pushes with PET-MAD proposed nothing that r²SCAN put 0.01 eV lower. r²SCAN then relaxed its atoms and its period. A real interface has many local structures, and this is only one.", "method": "Plane-wave PAW DFT in our DFT code, with waves that fade out about a cutoff of 510 eV and end at 561, the one k-point (¼, ¼, ¼) and 0.01 eV of Gaussian smearing. A model of springs sketched routes for this step, with its possible partners and the sides from which they meet. A learned potential followed those, and proposed 2 routes. The meta-GGA r²SCAN took a single point at each one's top, and relaxed the ends of the lowest 1, with all atoms free in a fixed lattice. It ran a climbing-image nudged elastic band of five inner images on 1 of them. The screened hybrid HSE06 then relaxed that route's ends and band again. The values in the double range-separated hybrid HISS are single points on HSE06's structures. The values in the GGA RPBE are single points on r²SCAN's structures. The periodic images of each stage's fitted dipole are removed by this study's own model of layered dielectrics. Every functional's start, top and end were solved with a search for lower electronic states. This is one step at one site of one model, and another mechanism can be lower. The energies have no vibrations, tunnelling or temperature.", "known_errors": "Against 10 measured activation energies of H₂'s reaction with dangling bonds and of the H's loss, with zero-point terms, HSE06 was 0.35 eV off on average (16% of their size). That missed our marks, but beat predicting no change between like cases. The others' mean misses were: HISS 0.36 eV (17%), r²SCAN 0.39 eV (18%). At the Si and Ge of a channel, its barriers counted from H₂ in the gas were on average 0.33 eV too low (21%), and its energies to free an H atom 0.48 eV too high (18%). Some of the measured barriers count from H₂ dissolved in the oxide, which could move that first error by 0.1 eV (6%) either way. Those are all in Si, SiGe, SiC or SiO₂, and no other material's, passivant's or step's energy was checked. In 162 cases drawn at random, a wider search from another seed found a top over 0.1 eV lower in r²SCAN for 11, by up to 1.05 eV (65% of its barrier). In 124 cases, VASP's r²SCAN barrier on the same structures differed by 0.01 eV on average (0.9%).", "conventions": "The reaction energy is the end's less the start's. Each is this route's own local minimum, with the reactants or the products side by side, and their lowest form can lie well under it. Atoms keep their numbers in the clean stack, but for added ones and the site's own H, which follow those, and z runs across the layers. Each near atom is given in one periodic image, so a bond may cross the cell's edge. An IAO charge is an atom's charge in our DFT code's intrinsic atomic orbitals.", "bonds_in_HSE06": {"broken": ["N155–H293"], "formed": ["N242–H293"]}, "barrier_eV": {"HSE06": 0.39, "HISS": 0.47, "r²SCAN": 0.35, "RPBE": 0.3}, "reverse_barrier_eV": {"HSE06": 0.27, "HISS": 0.37, "r²SCAN": 0.25, "RPBE": 0.18}, "reaction_energy_eV": {"HSE06": 0.11, "HISS": 0.11, "r²SCAN": 0.1, "RPBE": 0.12}, "agreement_of_the_functionals": {"spread_of_the_barrier": "0.17 eV, or 44% of HSE06's barrier", "all_give_the_reaction_energy_one_sign": true}, "paths": {"HSE06": {"distance_along_it_angstrom": [0.0, 0.24, 0.46, 0.68, 0.93, 1.16, 1.39], "uncorrected_energy_eV": [0.0, 0.03, 0.2, 0.39, 0.22, 0.14, 0.12], "lengths_angstrom": {"N155–H293": [1.05, 1.06, 1.14, 1.38, 1.7, 1.9, 2.04], "N242–H293": [1.82, 1.72, 1.52, 1.28, 1.08, 1.04, 1.03]}}, "r²SCAN": {"distance_along_it_angstrom": [0.0, 0.2, 0.43, 0.67, 0.91, 1.15, 1.38], "uncorrected_energy_eV": [0.0, 0.02, 0.15, 0.35, 0.22, 0.13, 0.11], "lengths_angstrom": {"N155–H293": [1.05, 1.06, 1.13, 1.38, 1.67, 1.9, 2.05], "N242–H293": [1.82, 1.74, 1.55, 1.28, 1.09, 1.04, 1.03]}}}, "hydrogen's_vibrations_in_r²SCAN": {"moving_atoms_with_all_others_held": ["H293"], "harmonic_modes_per_cm": {"start": [1092, 1115, 2821], "top": ["1163i", 1327, 1373], "end": [762, 977, 3149]}, "zero_point_energy_to_add_eV": {"barrier": {"H": -0.144, "D": -0.102}, "reverse_barrier": {"H": -0.136, "D": -0.096}, "reaction_energy": {"H": -0.009, "D": -0.006}}}, "rates": {"about": "Estimates as (kT/h) exp(−barrier/kT), with any zero-point term above, and with no entropy or tunnelling. They are for atoms that already lie as at that end, so the supply of a reactant isn't in them. A barrier under 0.15 eV has none, nor has a path with no top between its ends, or an end that is held or that lies over a dip. The isotope ratio is from the harmonic partition functions of the modes above. An error of 0.1 eV is a factor of 18 at 125 °C, and of 6 at 400 °C.", "forward at 125 °C": {"log10_per_second": {"HSE06": 9.8, "HISS": 8.8, "r²SCAN": 10.3, "RPBE": 10.9}, "spread_in_decades": 2.1, "rate_over_that_with_D_for_every_moving_H": 3.6}, "forward at 400 °C": {"log10_per_second": {"HSE06": 11.3, "HISS": 10.7, "r²SCAN": 11.6, "RPBE": 12.0}, "spread_in_decades": 1.3, "rate_over_that_with_D_for_every_moving_H": 2.2}, "reverse at 125 °C": {"log10_per_second": {"HISS": 10.0}, "rate_over_that_with_D_for_every_moving_H": 3.5}, "reverse at 400 °C": {"log10_per_second": {"HISS": 11.4}, "rate_over_that_with_D_for_every_moving_H": 2.3}}, "electrons_in_HSE06": {"gap of Al₀.₂₅Ga₀.₇₅N, eV": 3.72, "start": {"iao_charges": {"H293": 0.32, "N155": -0.91, "N242": -1.16}}, "top": {"iao_charges": {"H293": 0.31, "N155": -0.97, "N242": -1.04}}, "end": {"iao_charges": {"H293": 0.34, "N155": -1.04, "N242": -0.98}}}, "ends_in_HSE06": {"start": [{"atom": "H293", "bonds_angstrom": {"N155": 1.045}}, {"atom": "N155", "bonds_angstrom": {"H293": 1.045, "Si215": 1.782, "Si231": 1.89, "Ga150": 2.175}, "bond_angles_degrees": [84.5, 102.8, 106.5, 111.6, 124.1, 126.3]}, {"atom": "N242", "bonds_angstrom": {"Si197": 1.737, "Si229": 1.755, "Si194": 1.756}, "bond_angles_degrees": [83.2, 87.7, 88.4]}], "end": [{"atom": "H293", "bonds_angstrom": {"N242": 1.026}}, {"atom": "N155", "bonds_angstrom": {"Si215": 1.732, "Si231": 1.793, "Ga150": 2.015}, "bond_angles_degrees": [86.2, 126.0, 128.0]}, {"atom": "N242", "bonds_angstrom": {"H293": 1.026, "Si197": 1.782, "Si229": 1.792, "Si194": 1.817}, "bond_angles_degrees": [83.0, 88.0, 89.3, 116.4, 130.4, 133.4]}]}, "near_atoms_in_HSE06_angstrom": {"start": {"H293": [-0.32, 0.07, -0.33], "N242": [1.03, -0.26, 0.84], "N155": [-1.06, 0.56, -0.88], "Si194": [1.3, 1.37, 1.45], "Si231": [-1.24, 2.28, -0.12], "Si215": [-2.68, 0.28, -0.2], "N280": [0.02, 2.39, 1.08], "Si229": [2.74, -0.31, 0.42], "Ga150": [-0.51, 0.11, -2.93], "Si197": [1.47, -0.71, 2.46], "H159": [1.64, 2.06, -1.46], "N291": [2.93, 1.36, 0.69], "N289": [-3.05, -0.73, 1.1], "N253": [0.35, -3.11, -1.19], "N278": [-2.82, 1.95, 0.46], "N262": [-1.18, -3.06, 1.03], "N277": [1.25, 0.87, 3.17], "N240": [3.41, -1.08, -0.87], "N255": [0.66, -2.0, 3.1], "N285": [3.12, -0.89, 2.06], "N266": [-1.14, 3.5, -1.3], "N272": [-3.98, 0.58, -1.26], "N134": [-2.21, -0.51, -3.64]}, "top, those over 0.1 Å from the start": {"H293": [0.0, 0.0, 0.0], "N155": [-0.98, 0.52, -0.81], "Ga150": [-0.5, 0.11, -2.83], "N285": [3.04, -0.93, 2.01]}, "end, those over 0.1 Å from the start": {"H293": [0.23, -0.39, 0.26], "Si231": [-1.21, 2.2, -0.18], "Ga150": [-0.53, 0.13, -2.82]}}, "run_times": ["r²SCAN relaxation in our DFT code (292 atoms): 58 s on 16 vCPUs (AMD EPYC).", "r²SCAN single point with a search for lower states in our DFT code, 4 runs (292 atoms): 137 to 414 s each on 16 vCPUs (AMD EPYC, Intel Xeon).", "sketches of the reaction's routes from a model of springs: 7 s on 2 vCPUs (AMD EPYC).", "searches for saddles and their ends with a learned potential, and not DFT (292 atoms): 16 s on one shared H100.", "r²SCAN single point in our DFT code, 2 runs (292 atoms): 63 to 84 s each on 16 vCPUs (Intel Xeon).", "r²SCAN relaxation of a reaction's end in our DFT code, 2 runs (292 atoms): 82 to 141 s each on 16 vCPUs (AMD EPYC, Intel Xeon).", "r²SCAN elastic band in our DFT code (292 atoms): 1,805 s on 16 vCPUs (Intel Xeon).", "HSE06 relaxation in our DFT code (292 atoms): 342 s on 16 vCPUs (AMD EPYC).", "HSE06 single point with a search for lower states in our DFT code (292 atoms): 37 s on one H200.", "HSE06 relaxation of a reaction's end in our DFT code, 2 runs (292 atoms): 306 to 439 s each on 16 vCPUs (AMD EPYC, Intel Xeon).", "HSE06 elastic band in our DFT code (292 atoms): 1,802 s on 32 vCPUs (AMD EPYC).", "HSE06 single point with a search for lower states in our DFT code, 3 runs (292 atoms): 886 to 1,189 s each on 32 vCPUs (AMD EPYC, Intel Xeon).", "HISS single point with a search for lower states in our DFT code, 3 runs (292 atoms): 696 to 808 s each on 32 vCPUs (AMD EPYC).", "HISS single point with a search for lower states in our DFT code (292 atoms): 59 s on one H200.", "RPBE single point with a search for lower states in our DFT code, 4 runs (292 atoms): 77 to 178 s each on 16 vCPUs (AMD EPYC, Intel Xeon).", "r²SCAN displacements of hydrogen in our DFT code, 3 runs (292 atoms): 210 to 372 s each on 16 vCPUs (AMD EPYC, Intel Xeon, Intel Xeon Platinum 8488C)."]}